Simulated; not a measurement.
{"formula": "Hf2RuIr", "space_group": "P4/mmm", "property": "optical response and colour of a metal", "method": {"name": "r²SCAN", "program": "dft", "known_error": "In our tests on 21 metals, its reflectance near 633 nm missed the measured one by 4 percentage points in the median, but by 19 to 28 in copper, TiN and AuAl₂, and in an earlier test by 38 in VN."}, "notes": ["The spectrum is that of independent particles, without local fields or spin–orbit coupling. The free electrons' damping isn't calculated, but taken as 0.1 eV. The transitions between bands are smeared by 0.1 eV, and their lifetimes, which would smooth peaks and dips, are left out.", "A reflectance is a flat surface's at normal incidence, and the colour is that of its mirror reflection in daylight. They and ε are means over polarisations. The film is free-standing and has that mean ε, and the sunlight is AM1.5G. The sphere is far smaller than the wavelength, and a value for a range is a mean over photon energy. The dip is the lowest clear local minimum from 390 to 750 nm, and its place is only rough.", "The lowest plasmon is taken as the first energy at which ε₁ rises through zero with an ε₂ under 2, or under 5 if that zero is sharp. The strongest peak of energy loss can lie far higher. Over 8 eV ε₁ often grazes zero, so the plasmon can be many eV wide, and another zero could have counted. Its energy hasn't been tested against measurement."], "structure": {"cell": {"a": 3.287, "c": 6.339}, "sites": [["Hf", "2g", 0, 0, 0.2499], ["Ru", "1c", 0.5, 0.5, 0], ["Ir", "1d", 0.5, 0.5, 0.5]], "relaxed_in": "r²SCAN", "starting_structure": "a calculated one from the Alexandria database"}, "values": {"unscreened_plasma_energy_of_free_electrons_eV": 5.31, "least_unscreened_plasma_energy_over_polarisations_eV": 4.05, "polarisation_of_plasmon_and_onset": "across c", "lowest_plasmon_eV": 15.79, "interband_onset_eV": null, "reflectance_percent": {"450 nm": 42, "550 nm": 42, "633 nm": 51, "650 nm": 51}, "permittivity_at_633_nm": {"ε1": 1.3, "ε2": 17}, "dip_in_reflectance": {"wavelength_nm": 510, "reflectance_percent": 40}, "interband_ε2": {"0.5 eV": 61, "0.75 eV": 26, "1 eV": 17, "1.25 eV": 18, "1.5 eV": 17, "2 eV": 16, "3 eV": 14, "5 eV": 13}, "colour_CIELAB": {"L*": 72, "a*": 7, "b*": 2, "C*": 7}, "sunlight_absorbed_by_an_opaque_piece_percent": 44, "daylight_through_a_10_nm_film_percent": 32, "width_of_hyperbolic_range_eV": 0.0, "absorption_of_a_small_sphere_in_water_um2_per_um3": {"400 to 700 nm": 14, "700 to 1350 nm": 6.8}, "mean_interband_ε2_from_800_to_2500_nm": 24}, "ground_state": {"method": "r²SCAN", "program": "dft", "energy_above_hull_meV_per_atom": 55, "magnetic_order": "none"}, "notes_on_the_results": {"notes": ["The free electrons' plasma energy is 5.31 eV (5.8 across c and 4.1 along c). The plasmon is given for light polarised across c, where the crystal conducts best. That polarisation's ε₁ first rises through zero at 2.11 eV, but with an ε₂ of 11 that is too damped to count as a plasmon. The lowest zero that is sharp, or has little loss, is the plasmon at 15.79 eV.", "Up to 8 eV, the mean ε₂ of the transitions between bands has local peaks of 20 at 4.2 eV and 12 at 6.8 eV. For light polarised across c, the ε₂ of the transitions between bands is already over 1 at 0.3 eV, the lowest energy that is looked at, so no onset is given. A clear window, in which it stays under 1 just above the plasmon, is looked for only where the plasmon lies under 5 eV.", "At 633 nm, by axis, ε is −1.3 + 14i across c and 6.5 + 24i along c. Depending on the polarisation, it reflects 50% across c and 53% along c, a contrast of 4 points by the unrounded values.", "Between 0.5 and 5 eV, a small sphere of it in water absorbs with its most prominent peak at 2.16 eV, where its cross-section for each volume is 16 μm² per μm³ and ε is 1.1 + 10i for the polarisation that absorbs most. By 5 eV that cross-section has risen further, to 43. The sphere's plasmon needs ε₁ near −3.5 and a small ε₂.", "From 1.14 eV to 2.10 eV, ε₁ is negative for one polarisation and positive for another, and that is the widest of several such stretches. But to count as hyperbolic it has to be larger in size than ε₂ in both, and no such range is 0.05 eV wide. Within that stretch it comes nearest at 1.44 eV, where ε is −6.3 + 16i across c and 7.5 + 20i along c."]}, "run_times": {"this_property": ["r²SCAN single point with independent-particle optics (4 atoms, 968 k-points, 484-point k-mesh for the optics, 86 bands, k·p interpolation between the k-points): 71 s on 4 vCPUs (Intel Xeon)."]}}